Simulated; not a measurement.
{"formula": "Pd2InSn", "space_group": "Pmmn", "property": "electric field gradients and quadrupole couplings", "method": {"name": "r²SCAN", "program": "our DFT code", "known_error": "In our tests on 74 crystals, 83 quadrupole couplings of various elements lay typically 10% from the measured ones, and within 25% four times in five, though small ones can be far off."}, "notes": ["The gradients are for atoms at rest. Vzz is the tensor's principal value of largest size. A coupling is the size of eQVzz/h, for the isotope's tabulated quadrupole moment Q (Stone, IAEA, INDC(NDS)-0833, 2021).", "Spin–orbit coupling is left out, which can move the gradients at and beside In and Sn. In our tests it moved some heavy elements' by next to nothing, and Bi's in Bi₂Se₃ by over half.", "The gradient at Pd is what is left of large parts that cancel. In our repeats of gradients over 0.3 × 10²¹ V/m² that passed our other checks, our DFT code's and VASP's sizes differed by over a quarter at 3 of 36 sites of Pd and 12 of 55 of Pt."], "caution": "Some of these results are doubtful; see the notes after them.", "values": {"sites": {"Pd": {"Vzz_1e21_V_per_m2": -9.82, "asymmetry": 0.07, "isotope": "105Pd", "quadrupole_coupling_size_MHz": 157, "highest_NQR_line_MHz": 47.0}, "In": {"Vzz_1e21_V_per_m2": 7.26, "asymmetry": 0.15, "Vzz_axis": "along b", "isotope": "115In", "quadrupole_coupling_size_MHz": 136, "highest_NQR_line_MHz": 22.6}, "Sn": {"Vzz_1e21_V_per_m2": 7.89, "asymmetry": 0.27}}}, "structure": {"origin_choice": 2, "cell": {"a": 4.049, "b": 5.583, "c": 7.136}, "sites": [["Pd", "4e", 0.25, 0.5002, 0.2443], ["In", "2a", 0.25, 0.25, 0.5783], ["Sn", "2b", 0.25, 0.75, 0.9173]], "relaxed_in": "r²SCAN", "starting_structure": "a calculated one from the Alexandria database"}, "ground_state": {"method": "r²SCAN", "program": "our DFT code", "energy_above_hull_meV_per_atom": 46, "magnetic_order": "none"}, "notes_on_the_results": {"notes": ["By Löwdin's projections, In's p orbital along the axis of Vzz holds 0.57 electrons, and the two across it 0.66 each on average. These counts move charge from anions to cations, so they compare only between sites with like neighbours, and to about 0.03 electron. In our tests an imbalance of under 0.2 electron followed the gradient poorly.", "At Pd and Sn, a coarser mesh of k-points may change the gradient by up to a quarter, or by 0.04 × 10²¹ V/m² where it is small.", "The remaining notes are on the crystal's structure and ground state.", "The crystal's relaxation began in space group P2_1/m with 8 atoms in the primitive cell, and ended within 0.03 Å of the higher symmetry of space group Pmmn.", "Another structure of this formula, one from Alexandria in space group P2_1/c, lies 22 meV per atom below the crystal."]}, "run_times": {"this_property": ["Our DFT code, r²SCAN single point with electric field gradients, 2 runs (8 atoms): 22 s (2,400 k-points) and 33 s (1,120 k-points) on 16 vCPUs.", "Our DFT code, r²SCAN single point (8 atoms, 540 k-points): 10 s on 16 vCPUs (AMD EPYC).", "Together these used 17 vCPU-minutes."]}}